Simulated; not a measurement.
{"formula": "Nb4CoRu5", "space_group": "C2/m", "property": "Bader charges", "method": {"name": "r²SCAN, with Bader's analysis of the density", "program": "our DFT code", "known_error": "In our tests on over 100 crystals, our DFT code's and VASP's mean charges of an element differed by 0.01 e in the median, and by about 0.3 e at most, in perchlorates, where our DFT code's match a calculation with all the electrons."}, "notes": ["Sites are numbered by element in the order of the structure's list, and are given only where an element's atoms differ by 0.05 e or more.", "A Bader charge is not an oxidation state: in a salt it's usually smaller, and in an alloy it also counts how the atoms share the space.", "Our own script averages the atoms' charges, and gives any maximum of the density on a bond between two like atoms of a non-metal or metalloid to those atoms.", "Electrons between the atoms, as in an electride, count as an atom's unless the density has a maximum there.", "The remaining notes are on the crystal's structure and ground state.", "r²SCAN puts the magnetic metals Cr, Fe and Co too low in energy beside many of their compounds, so one that has been made can seem unstable, most of all where that element is among its competing phases.", "r²SCAN can give a metal moments that are too large, or that the real one lacks, and can choose the wrong order."], "caution": "The crystal's structure or ground state is in some doubt; see the notes after the results.", "structure": {"cell": {"a": 14.421, "b": 4.272, "c": 5.321, "beta": 112.02}, "sites": [["Nb", "4i", 0.1957, 0, 0.1266], ["Nb", "4i", 0.4189, 0, 0.6622], ["Co", "2a", 0, 0, 0], ["Ru", "2c", 0, 0, 0.5], ["Ru", "4i", 0.2017, 0, 0.6146], ["Ru", "4i", 0.3826, 0, 0.1366]], "relaxed_in": "r²SCAN", "starting_structure": "a calculated one from the Alexandria database"}, "values": {"mean_charges_e": {"Nb": 1.23, "Co": -0.32, "Ru": -0.92}, "charges_of_unlike_sites_e": {"Ru1": -0.59, "Ru2": -0.93, "Ru3": -1.09}, "mean_basin_volumes_Å3": {"Nb": 12.8, "Co": 13.2, "Ru": 17.5}}, "ground_state": {"method": "r²SCAN", "program": "our DFT code", "energy_above_hull_meV_per_atom": 22, "magnetic_order": "ferromagnetic", "kind_of_order_is_decided_in_this_method": false}, "notes_on_the_results": {"notes": ["The remaining notes are on the crystal's structure and ground state.", "The magnetic order is undecided, since the lowest states are too close to rank with confidence.", "A non-collinear magnetic order, of which none was calculated, is likely to be lower."]}, "run_times": {"this_property": ["Our DFT code, r²SCAN single point with Bader charges (10 atoms, 576 k-points, spin-polarised): 64 s on 16 vCPUs (AMD EPYC)."]}}